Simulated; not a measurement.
{"formula": "ThO2", "space_group": "Pnma", "property": "band gap under pressure", "method": {"name": "r²SCAN, from cells of slightly less and more volume with the shape and atoms relaxed, at 0 K", "program": "dft", "known_error": "In our tests of r²SCAN on nine mostly stiff crystals without moments, the gap's dE/d ln V was on average 1.0 eV from the measured one and its dE/dP 7 meV per GPa, though a soft crystal's error per GPa can be many times that."}, "notes": ["The slopes leave out spin–orbit coupling, which can change them.", "The remaining notes are on the crystal's structure and ground state.", "A real form can lie above another if it is made at high pressure or temperature. DFT can also misrank two forms, as r²SCAN puts rutile above anatase, and hcp Co above bcc.", "The gap in r²SCAN is typically 20 to 30% too narrow, by our tests."], "caution": "Some of these results are doubtful; see the notes after them.", "structure": {"cell": {"a": 6.155, "b": 3.765, "c": 7.109}, "sites": [["Th", "4c", 0.2486, 0.25, 0.1], ["O", "4c", 0.0177, 0.25, 0.8418], ["O", "4c", 0.1381, 0.25, 0.4246]], "relaxed_in": "r²SCAN", "starting_structure": "a calculated one from the Materials Project"}, "values": {"gap_slope_with_pressure_meV_per_GPa": null, "gap_slope_with_log_volume_eV": null, "least_direct_gap_slope_with_log_volume_eV": null, "hydrostatic_bulk_modulus_GPa": 169}, "measured": ["Measured on ThO2 (fluorite, Fm-3m): bulk modulus 196 GPa (298 K).", "Measured on ThO2 (fluorite, Fm-3m): bulk modulus 193 GPa (single crystal, from stiffness constants).", "Measured on ThO2 (Fm-3m): bulk modulus 193 GPa (298 K)."], "ground_state": {"method": "r²SCAN", "program": "dft", "energy_above_hull_meV_per_atom": 134, "band_gap_eV": 4.02, "band_gap_with_spin_orbit_eV": 3.99, "magnetic_order": "none"}, "notes_on_the_results": {"notes": ["With 2% less and more volume (steps of 0.02 in ln V), and the shape and atoms relaxed, the pressure changes by +3.62 and −3.15 GPa, which is a bulk modulus of 169 GPa. Each 1% of volume changes a by 0.27%, b by 0.39% and c by 0.35%.", "The r²SCAN gap changes by −102 meV when squeezed and by +117 meV when stretched. Those make no single slope. The squeezed side alone gives a dE/d ln V of 5.12 eV and the stretched side 5.86, and neither counts as a result.", "The least direct gap changes by −102 meV when squeezed and by +117 meV when stretched. Those make no single slope. The squeezed side alone gives a dE/d ln V of 5.12 eV and the stretched side 5.86, and neither counts as a result.", "The remaining notes are on the crystal's structure and ground state.", "The crystal lies 134 meV per atom above another structure of this formula, a measured one (COD 1541590) in space group Fm-3m."]}, "run_times": {"this_property": ["r²SCAN relaxation in a fixed cell, 6 runs (12 atoms, 224 k-points): from 9 s (3 steps) to 12 s (4 steps) on 16 vCPUs (Intel Xeon), summing to 65 s.", "r²SCAN single point with band energies, 3 runs (12 atoms, bands at 58 k-points): from 12 s (60 k-points) to 13 s (48 k-points) on 4 vCPUs (Intel Xeon), summing to 37 s.", "Together these used 20 vCPU-minutes."]}}